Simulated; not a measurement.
{"property": "capture of carriers at a defect's level", "host": "wurtzite GaN", "formula": "GaN", "space_group": "P6_3mc", "defect": "Fe on a site of Ga next to O on a site of N", "symbol": "Fe_Ga–O_N", "level": "(+1/0)", "series": ["Capture at the levels of Fe_Ga–O_N in wurtzite GaN", "Capture at the (+1/0) level of Fe_Ga in wurtzite GaN, alone and with a neighbouring defect", "Capture at the (+1/0) level of O_N in wurtzite GaN, alone and with a neighbouring defect"], "method": "Every value is calculated by DFT, and not measured, in our plane-wave PAW DFT code. Each is under its method's name: the screened hybrid HSE06; DD-r²SCAN, which is r²SCAN with a share of 1/ε∞ = 0.184 of unscreened exact exchange; the middle-range hybrid HISS; or plain r²SCAN, whose gap is too narrow. The cell has 156 sites, on r²SCAN's lattice, with one mean-value k-point and smooth cutoffs centred on 510 eV (HSE06 and HISS) and 540 eV (DD-r²SCAN and r²SCAN). Each charge's start came from a search of many sites, shapes and spins in r²SCAN and HSE06, on an earlier build. HSE06 relaxed those starts. To find two states that a downhill path joins, one charge's structure is then given the other charge and relaxed. Each method relaxed both states at those spins, and followed each along the line through the minima, with closed shells kept unpolarised. Lower electronic states were searched for at both minima's structures, and not at the other points. The points take a looser SCF tolerance than the default, which moved a test's energy by under 0.2 meV. Where the carrier leaves its orbital on the defect, the difference of the two curves is extended as a straight line. Levels have Kumagai and Oba's correction (Phys. Rev. B 89, 195205), and count from that method's own band edges. The ions beyond the cell are added, as a second vibration that a point charge displaces, to the relaxation energies, Huang–Rhys factors, light, barriers and cross-sections. Cross-sections follow Alkauskas, Yan and Van de Walle (Phys. Rev. B 90, 075202), on each method's anharmonic curves. All take HSE06's electron–phonon coupling with the bands within 26 meV of the edge, uncorrected for the cell's charge, and a point charge's Sommerfeld factor at HSE06's harmonic mean mass. That analysis is by our own code. There is no spin–orbit coupling, dispersion term, vibrational entropy or narrowing of the gap by vibrations.", "lab_check": {"result": "This kind missed most of the marks that were set before it was compared with measurements. Only its levels passed. The figures are HSE06's, mostly for Si, Ge and GaN, and no gate oxide or silicon nitride was checked.", "levels": "Passed in HSE06 and DD-r²SCAN, and missed in the other two. 55 of 57 were found, and missed by 0.13 eV on average (10% of the gap), and by up to 0.67. DD-r²SCAN's missed by 0.13, HISS's by 0.18 and r²SCAN's by 0.28. Differences within a host missed by 0.14 eV, which is 90% of their mean size, though those over 0.2 eV had the right sign in 93% of pairs. The only three in oxides (Ga₂O₃ and ZnO) were all about 0.4 eV too shallow (34 to 71% of their depth). HSE06's gaps of GaN and AlN are 8% too narrow, and the other hybrids' 5 to 16% too wide. Oxides' gaps may be further off.", "relaxation_energies": "Missed. 20 were too large by 0.17 eV on average (53% of the measured mean), as an offset and not a factor, and the other hybrids' were larger still. In GaN about 0.07 eV of that comes from how the measured ones are defined. Changes within a host were good to 28%, and those over 0.1 eV had the right sign in 96% of pairs. Ten phonon energies were 37% too low, largely as they leave out the ions beyond the cell.", "light": "Missed. All 16 energies were too low, by 0.45 eV on average (17%; DD-r²SCAN's missed by 12% and HISS's by 11%) and by up to 1.3 in ZnO, though changes over 0.2 eV within a host all had the right sign. Ten widths in GaN were within 11% on average, but their order was unreliable.", "cross_sections": "Missed badly. 30 of 44 got a value. The 16 that release under three times their relaxation energy were off by a median factor of 10, and by up to 10⁵. The other 14 were off by a median factor of about 6,000, and by up to 10¹⁰ or more, nearly all too low, as were all 7 at attractive centres.", "barriers": "Missed. The cross-sections' own had a value for only 11, which missed by 0.02 eV on average, or as much as their size. Of the 16 classical barriers on the curves, 8 were under 0.1 eV, and the rest were 0.12 to 2.3 eV. So a high barrier or a small cross-section here doesn't show that the real capture is slow."}, "known_error": "A random sample, of 69 levels of 25 defects, was repeated in HSE06 in a cell about twice as large, at one k-point. In gaps over 2 eV the levels moved by 0.3% of the gap on average, the relaxation energies by 1.5% of their mean and the barriers by 5% of theirs. In narrower gaps those were 1.3%, 7% and 27%, the last mostly in a few cases. Cross-sections typically moved under twofold, but at worst by over 10⁵ (in Ge). By the later, fuller set of those repeats, about one in nine distances between the minima, and one in seven Huang–Rhys factors, moved by 10% or more. Searching 26 crossings in all coordinates changed their barriers by about 20% of their mean, and lowered 5 by over 0.1 eV. In a small cell, VASP's HSE06 repeated 172 sums of the two relaxation energies to 0.3% of their mean in the wider gaps, and to 0.5% in the narrower. In one more it ended in another electronic state, and was 55% higher. A barrier that rests on an extended curve is rough. Searching 61 defects again, with three times the random moves, found a lower state at 7 of their 183 stable charges (4%).", "definitions": "Q is the mass-weighted distance along the straight line from the higher charge's minimum (x = 0) to the lower's (x = 1). A charge's relaxation energy is its energy at the other's structure above its own minimum. Its phonon energy is from the cell's curvature along Q about that minimum, and its Huang–Rhys factor counts the phonons in its relaxation. A barrier on the curves is the least classical energy at which the two states meet, with the carrier at its band's edge. Tunnelling or a crossing off the line can make a real activation energy far lower, and a repulsive centre's field adds to it. Marcus's is (released − λ)²/4λ, for the mean relaxation energy λ, where the two are within twofold. A capture is inverted if it releases more than the final charge's relaxation energy. Light's energies are vertical ones, between the level and that band's edge. They're given where they lie in the gap and both charges keep the carrier on the defect, and don't show that it glows. A width is at half height, for a Gaussian. It takes one vibration along the line for all those in the cell, and so is narrower than they would give wherever soft and stiff ones both take part. A cross-section is for direct capture by many phonons alone, into one final structure, and is the coefficient over √(3kT/m), with the density-of-states mass. It leaves out capture through excited or hydrogen-like states, other vibrations, Auger capture and light, so a real one can be far larger. The carrier is taken to be in its band, though many oxides trap holes by themselves. A host's atom between the sites, with an empty site beside it, has sometimes just swung aside by about 1 Å, with its bonds whole. A small v is a vacancy.", "band_gap_eV": {"HSE06": 3.21, "DD-r²SCAN": 3.69, "HISS": 4.06, "r²SCAN": 2.36}, "level_above_valence_band_eV": {"HSE06": 1.91, "DD-r²SCAN": 2.24, "HISS": 1.93, "r²SCAN": 1.69}, "distance_between_the_minima_u½Å": {"HSE06": 1.25, "DD-r²SCAN": 1.32, "HISS": 1.22, "r²SCAN": 1.42}, "longest_move_of_an_atom_Å": {"HSE06": 0.1, "DD-r²SCAN": 0.11, "HISS": 0.11, "r²SCAN": 0.13}, "part_of_each_relaxation_energy_from_ions_beyond_the_cell_eV": 0.14, "states": [{"charge": 1, "net_spin_μB": 5, "structure_in_HSE06": "One Fe lies on a 4-fold site of Ga, with 3 N at 1.94 Å and 1 O at 2.03 Å. One O lies on a 4-fold site of N, with 3 Ga at 2.02 to 2.04 Å and 1 Fe at 2.03 Å. Those two atoms are 2.03 Å apart.", "relaxation_energy_eV": {"HSE06": 0.64, "DD-r²SCAN": 0.67, "HISS": 0.7, "r²SCAN": 0.59}, "phonon_energy_meV": {"HSE06": 54, "DD-r²SCAN": 53, "HISS": 58, "r²SCAN": 45}, "Huang_Rhys_factor": {"HSE06": 11.0, "DD-r²SCAN": 12.0, "HISS": 11.0, "r²SCAN": 11.0}}, {"charge": 0, "net_spin_μB": 4, "structure_in_HSE06": "One Fe lies on a 4-fold site of Ga, with 3 N at 1.98 to 2.07 Å and 1 O at 2.19 Å. One O lies on a 4-fold site of N, with 3 Ga at 1.96 to 1.98 Å and 1 Fe at 2.19 Å. Those two atoms are 2.19 Å apart.", "relaxation_energy_eV": {"HSE06": 0.61, "DD-r²SCAN": 0.63, "HISS": 0.68, "r²SCAN": 0.53}, "phonon_energy_meV": {"HSE06": 49, "DD-r²SCAN": 48, "HISS": 54, "r²SCAN": 40}, "Huang_Rhys_factor": {"HSE06": 11.0, "DD-r²SCAN": 12.0, "HISS": 12.0, "r²SCAN": 11.0}}], "electron_capture": {"reaction": "Fe_Ga–O_N(+1) + e⁻ → Fe_Ga–O_N(0)", "centre": "attractive", "energy_released_eV": {"HSE06": 1.3, "DD-r²SCAN": 1.45, "HISS": 2.12, "r²SCAN": 0.68}, "barrier_on_the_curves_eV": {"r²SCAN": 0.01}, "Marcus's_barrier_eV": {"HSE06": 0.19, "DD-r²SCAN": 0.24, "HISS": 0.74, "r²SCAN": 0.01}, "emitted_light_eV": {"HSE06": 0.7, "DD-r²SCAN": 0.82, "HISS": 1.44, "r²SCAN": 0.15}, "its_width_at_0_K_eV": {"HSE06": 0.44, "DD-r²SCAN": 0.44, "HISS": 0.49}, "absorbed_light_that_frees_the_carrier_eV": {"HSE06": 1.94, "DD-r²SCAN": 2.12, "HISS": 2.83, "r²SCAN": 1.27}, "doubts_on_the_cross_section": "An attractive centre often captures much faster through its hydrogen-like states.", "direct_multiphonon_cross_section_at_300_K_cm²": {"HSE06": 1.2e-16, "DD-r²SCAN": 3.1e-17, "HISS": 1e-20, "r²SCAN": 9.1e-15}, "its_range_among_the_hybrids_in_decades": 4.1, "in_HSE06": {"coupling_eV_per_u½Å": 0.023, "coupling_taken_at": "Fe_Ga–O_N(0)", "Sommerfeld_factor_at_300_K": 7.4, "coefficient_at_300_K_cm³_per_s": 3.2e-09, "cross_section_cm²": {"150 K": 1.5e-16, "450 K": 1.5e-16}, "its_activation_energy_near_300_K_eV": 0.0}}, "hole_capture": {"reaction": "Fe_Ga–O_N(0) + h⁺ → Fe_Ga–O_N(+1)", "centre": "neutral", "energy_released_eV": {"HSE06": 1.91, "DD-r²SCAN": 2.24, "HISS": 1.93, "r²SCAN": 1.69}, "Marcus's_barrier_eV": {"HSE06": 0.67, "DD-r²SCAN": 0.98, "HISS": 0.56, "r²SCAN": 0.57}, "emitted_light_eV": {"HSE06": 1.27, "DD-r²SCAN": 1.57, "HISS": 1.23, "r²SCAN": 1.1}, "its_width_at_0_K_eV": {"HSE06": 0.46, "DD-r²SCAN": 0.46, "HISS": 0.49, "r²SCAN": 0.42}, "absorbed_light_that_frees_the_carrier_eV": {"HSE06": 2.52, "DD-r²SCAN": 2.87, "HISS": 2.62, "r²SCAN": 2.22}, "direct_multiphonon_cross_section_at_300_K_cm²": {"HSE06": 1.5e-21, "DD-r²SCAN": 9.9e-24, "HISS": 6.9e-21, "r²SCAN": 1.1e-20}, "its_range_among_the_hybrids_in_decades": 2.8, "in_HSE06": {"coupling_eV_per_u½Å": 0.0054, "coupling_taken_at": "Fe_Ga–O_N(+1)", "Sommerfeld_factor_at_300_K": 1.0, "coefficient_at_300_K_cm³_per_s": 1.5e-14, "cross_section_cm²": {"150 K": 5.7e-22, "450 K": 6.1e-21}, "its_activation_energy_near_300_K_eV": 0.07}}, "agreement_between_methods": {"the_level_lies": {"in the gap's upper half": "HSE06, DD-r²SCAN and r²SCAN", "in the gap's lower half": "HISS"}, "the_lower_barrier_on_the_curves_is": {"the electron's": "HSE06, DD-r²SCAN and r²SCAN", "the hole's": "HISS"}, "the_electron's_capture_is": {"inverted": "HSE06, DD-r²SCAN, HISS and r²SCAN"}, "the_hole's_capture_is": {"inverted": "HSE06, DD-r²SCAN, HISS and r²SCAN"}, "range_of_λ_among_the_hybrids_as_percent_of_its_mean": 11}, "atoms_in_HSE06": {"orbital_that_takes_the_carrier": "By Löwdin's projections at x = 0.5 and one k-point, which can make like atoms differ, it has 89% on Fe1 (mostly d), and 0% on the half of the atoms that is furthest from the defect.", "bonds_and_near_distances_that_change_most_Å_from_+1_to_0": ["Fe1–O1 2.031 → 2.195", "N3–Fe1 1.944 → 2.067", "Ga3–O1 2.037 → 1.976", "Ga2–O1 2.018 → 1.961", "Ga1–O1 2.017 → 1.961", "N3–Ga4 1.950 → 1.899"], "columns": "atom | place at x = 0, in Å from the defect's middle | move to x = 1, in Å | moments at x = 0 and 1, in μB | Bader charges likewise", "nearest_atoms": ["Fe1 | 0.83 0.48 0.33 | 0.07 0.04 -0.05 | 4.07 3.55 | 1.64 1.26", "O1 | -0.83 -0.48 -0.33 | -0.08 -0.05 -0.03 | 0.11 0.04 | -1.36 -1.37", "N1 | 2.40 -0.46 -0.31 | 0.07 -0.06 -0.03 | 0.17 0.08 | -1.66 -1.70", "N2 | 0.80 2.31 -0.31 | -0.01 0.09 -0.03 | 0.17 0.08 | -1.66 -1.70", "N3 | 0.80 0.46 2.27 | 0.00 0.00 0.07 | 0.17 0.05 | -1.66 -1.69", "Ga1 | -2.46 0.50 0.35 | 0.02 -0.01 -0.01 | 0.01 0.01 | 1.72 1.73", "Ga2 | -0.80 -2.38 0.35 | 0.00 0.03 -0.01 | 0.01 0.01 | 1.72 1.73", "Ga3 | -0.80 -0.46 -2.37 | 0.00 0.00 0.03 | 0.01 0.01 | 1.72 1.73", "Ga4 | -0.79 -0.46 2.93 | 0.02 0.01 0.00 | 0.02 0.01 | 1.69 1.69"]}, "curves_in_HSE06": {"columns": "x | Q in u½Å | the cell's energy in eV above its own minimum, of Fe_Ga–O_N(+1) | of Fe_Ga–O_N(0). Brackets mark a point that the curve leaves out, as one charge's electrons are changing their state there or before it, and a dash one that wasn't obtained.", "points": ["-2.01 | -2.51 | 2.624 | (4.324)", "-1.52 | -1.89 | 1.420 | 3.164", "-1.02 | -1.28 | 0.618 | 1.991", "-0.52 | -0.65 | 0.151 | 1.091", "0.00 | 0.00 | 0.000 | 0.463", "0.25 | 0.31 | 0.033 | 0.259", "0.50 | 0.62 | 0.129 | 0.115", "0.75 | 0.94 | 0.284 | 0.029", "1.00 | 1.25 | 0.495 | 0.000", "1.55 | 1.94 | 1.145 | 0.135", "2.17 | 2.71 | 2.137 | 0.590", "2.82 | 3.52 | 3.441 | 1.388", "3.52 | 4.39 | (4.657) | 2.586"]}, "host_crystal": {"primitive_cell_Å": ["3.1839 0.0000 0.0000", "-1.5920 2.7574 0.0000", "0.0000 0.0000 5.1846"], "supercell_matrix": [[3, -1, 1], [-2, -3, 2], [1, -2, -2]], "nearest_image_Å": 12.6, "means_over_directions_in_r²SCAN": {"optical_permittivity": 5.43, "static_permittivity": 9.95, "mean_longitudinal_optical_phonon_meV": 91}, "masses_of_one_band_and_valley_in_HSE06": {"electron": {"density_of_states": 0.2, "harmonic_mean": 0.2}, "hole": {"density_of_states": 1.4, "harmonic_mean": 0.51}}}, "run_times": ["HSE06 relaxation and search for lower electronic states in our DFT code, 3 runs (156 atoms): 27 to 67 s each on one H100.", "HSE06 in our DFT code: both charges' relaxations, the points of both curves, and the searches for lower electronic states (156 atoms): 389 s on one H100.", "HSE06 relaxation of the perfect supercell, and band edges in the primitive cell, in our DFT code (156 atoms): 16 s on one H200.", "HSE06 electron–phonon couplings with the band edges in our DFT code (156 atoms): 225 s on one H100.", "DD-r²SCAN in our DFT code: both charges' relaxations, the points of both curves, and the searches for lower electronic states (156 atoms): 413 s on one H100.", "DD-r²SCAN relaxation of the perfect supercell, and band edges in the primitive cell, in our DFT code (156 atoms): 14 s on one H200.", "HISS in our DFT code: both charges' relaxations, the points of both curves, and the searches for lower electronic states (156 atoms): 546 s on one H100.", "HISS relaxation of the perfect supercell, and band edges in the primitive cell, in our DFT code (156 atoms): 27 s on one H200.", "r²SCAN in our DFT code: both charges' relaxations, the points of both curves, and the searches for lower electronic states (156 atoms): 1,557 s on 32 vCPUs (AMD EPYC 9755).", "r²SCAN relaxation of the perfect supercell, and band edges in the primitive cell, in our DFT code (156 atoms): 72 s on 32 vCPUs (Intel Xeon)."]}